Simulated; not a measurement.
{"formula": "Pd2PtBi", "space_group": "Pmma", "property": "orbital make-up of the electronic states", "method": {"name": "r²SCAN, with Löwdin's projections of the states", "program": "our DFT code", "known_error": "In our tests on 61 crystals, our DFT code and VASP agreed within 0.05 eV on a centre and 1 point on a share nine times in ten, but another choice of orbitals often changes a share by 10 to 60% of itself, and typically moves a centre by 0.1 eV, or by 0.3 for an early metal's d and 0.7 for a metal's p."}, "notes": ["Our DFT code projects the states on free atoms' orbitals, made orthogonal by Löwdin's method, and our own script averages over energy, so counts and shares are approximate.", "A shell's centre is the mean energy of the middle 80% of its filled states, over all its element's atoms, and its marks are the means around their 10% and 90% points. Its count includes its share of the bonds, so a formally empty shell has one too.", "Energies are from the Fermi level, and states are counted down to −12 eV, or −17 for Bi 6s and Bi 6p. A shell may have gaps between its marks, so its centre is a mean and needn't be a level. Weight in a distant band can pull a mark far out, and the centre too.", "Densities of states are of both spins, and are converged to about 5%, except beside narrow peaks and in dips. Those at the Fermi level are averaged over about 0.1 eV, so beside a steep edge they take in its tail.", "The rest of the states lies in shells that aren't named, such as most elements' outer s, or in no orbital, as between the atoms. Most metals' empty p shells aren't projected on, so their neighbours' counts and shares take in part of that weight.", "These states are calculated without spin–orbit coupling, which would split Bi 6p and Pt 5d."], "structure": {"cell": {"a": 9.406, "b": 5.779, "c": 5.14}, "sites": [["Pd", "2a", 0, 0, 0], ["Pd", "2f", 0.25, 0.5, 0.3475], ["Pd", "4h", 0, 0.2501, 0.5], ["Pt", "4k", 0.25, 0.2472, 0.8286], ["Bi", "2b", 0, 0.5, 0], ["Bi", "2e", 0.25, 0, 0.3453]], "relaxed_in": "r²SCAN", "starting_structure": "a calculated one, made by putting other elements into a structure from the Materials Project or the Crystallography Open Database and relaxing it with the learned potential PET-OMat"}, "values": {"filled_shells": {"Pd 4d": {"electrons_per_atom": 9.4, "centre_eV": -2.56, "lower_mark_eV": -4.5, "upper_mark_eV": -0.9}, "Pt 5d": {"electrons_per_atom": 9.1, "centre_eV": -2.92, "lower_mark_eV": -5.0, "upper_mark_eV": -0.9}, "Bi 6s": {"electrons_per_atom": 1.8, "centre_eV": -11.0, "lower_mark_eV": -12.4, "upper_mark_eV": -1.8}, "Bi 6p": {"electrons_per_atom": 3.0, "centre_eV": -4.49, "lower_mark_eV": -6.4, "upper_mark_eV": -1.2}}, "states_at_the_fermi_level_per_eV_per_atom": 0.39, "mean_states_per_eV_per_atom_in_ranges_from_the_fermi_level": {"−1.5 to 0 eV": 1.15, "−0.3 to 0 eV": 0.47, "0 to 0.3 eV": 0.43, "0 to 1.5 eV": 0.38}, "shares_at_the_fermi_level_percent": {"Pd 4d": 34, "Pt 5d": 24, "Bi 6p": 17, "Bi 6s": 8, "the rest": 17}, "states_at_the_fermi_level_per_eV_per_atom_of_its_element": {"Pd 4d": 0.27, "Pt 5d": 0.38, "Bi 6s": 0.12, "Bi 6p": 0.27}}, "ground_state": {"method": "r²SCAN", "program": "our DFT code", "energy_above_hull_meV_per_atom": 36, "magnetic_order": "none"}, "notes_on_the_results": {"notes": ["Within 1.5 eV of the Fermi level the density of states, per eV and atom and averaged over about 0.1 eV, is highest (1.85) at −0.95 eV. Within 1.5 eV of the Fermi level it is lowest (0.32) at +1.00 eV."]}, "run_times": {"this_property": ["Our DFT code, r²SCAN single point with density of states (16 atoms, 168 k-points, 1,092-point k-mesh for the density of states): 1.7 min on 16 vCPUs (Intel Xeon)."]}}